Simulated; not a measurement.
{"formula": "Ti2CN", "space_group": "P4/mmm", "property": "orbital make-up of the electronic states", "method": {"name": "r²SCAN, with Löwdin's projections of the states", "program": "our DFT code", "known_error": "In our tests on 61 crystals, our DFT code and VASP agreed within 0.05 eV on a centre and 1 point on a share nine times in ten, but another choice of orbitals often changes a share by 10 to 60% of itself, and typically moves a centre by 0.1 eV, or by 0.3 for an early metal's d and 0.7 for a metal's p."}, "notes": ["Our DFT code projects the states on free atoms' orbitals, made orthogonal by Löwdin's method, and our own script averages over energy, so counts and shares are approximate.", "A shell's centre is the mean energy of the middle 80% of its filled states, over all its element's atoms, and its marks are the means around their 10% and 90% points. Its count includes its share of the bonds, so a formally empty shell has one too.", "What a shell has below the lowest energy that is counted, as in the 2s bands of N, O and F, is left out, so its count can be short.", "Energies are from the Fermi level, and states are counted down to −12 eV. A shell may have gaps between its marks, so its centre is a mean and needn't be a level. Weight in a distant band can pull a mark far out, and the centre too.", "Densities of states are of both spins, and are converged to about 5%, except beside narrow peaks and in dips. Those at the Fermi level are averaged over about 0.1 eV, so beside a steep edge they take in its tail.", "The rest of the states lies in shells that aren't named, such as most elements' outer s, or in no orbital, as between the atoms. Most metals' empty p shells aren't projected on, so their neighbours' counts and shares take in part of that weight."], "caution": "The crystal's structure or ground state is in some doubt; see the notes after the results.", "structure": {"cell": {"a": 3.025, "c": 4.275}, "sites": [["Ti", "1a", 0, 0, 0], ["Ti", "1d", 0.5, 0.5, 0.5], ["C", "1b", 0, 0, 0.5], ["N", "1c", 0.5, 0.5, 0]], "relaxed_in": "r²SCAN", "starting_structure": "an ordered model of a disordered alloy, made by putting other elements into a structure from the Materials Project or the Crystallography Open Database and relaxing it with the learned potential PET-OMat"}, "values": {"filled_shells": {"Ti 3d": {"electrons_per_atom": 2.6, "centre_eV": -3.93, "lower_mark_eV": -7.4, "upper_mark_eV": -0.9}, "C 2p": {"electrons_per_atom": 3.4, "centre_eV": -3.77, "lower_mark_eV": -5.8, "upper_mark_eV": -2.0}, "N 2p": {"electrons_per_atom": 4.2, "centre_eV": -5.17, "lower_mark_eV": -6.5, "upper_mark_eV": -3.3}}, "states_at_the_fermi_level_per_eV_per_atom": 0.31, "mean_states_per_eV_per_atom_in_ranges_from_the_fermi_level": {"−1.5 to 0 eV": 0.17, "−0.3 to 0 eV": 0.27, "0 to 0.3 eV": 0.34, "0 to 1.5 eV": 0.5}, "shares_at_the_fermi_level_percent": {"Ti 3d": 80, "C 2p": 10, "N 2p": 7, "the rest": 2}, "states_at_the_fermi_level_per_eV_per_atom_of_its_element": {"Ti 3d": 0.5, "C 2p": 0.13, "N 2p": 0.091}}, "ground_state": {"method": "r²SCAN", "program": "our DFT code", "energy_above_hull_meV_per_atom": 6, "magnetic_order": "none"}, "notes_on_the_results": {"notes": ["Within 1.5 eV of the Fermi level the density of states, per eV and atom and averaged over about 0.1 eV, is highest (0.80) at +1.45 eV. Within 1.5 eV of the Fermi level it is lowest (0.084) at the lower end of that range.", "The remaining notes are on the crystal's structure and ground state.", "The crystal lies 6 meV per atom above another structure of this formula, one from our own calculations in space group I4_1/amd."]}, "run_times": {"this_property": ["Our DFT code, r²SCAN single point with density of states (4 atoms, 1,152 k-points, 7,260-point k-mesh for the density of states): 12 s on 4 vCPUs (AMD EPYC)."]}}